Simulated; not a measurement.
{"formula": "MgSb2Se4", "space_group": "C2/m", "property": "orbital make-up of the electronic states", "method": {"name": "r²SCAN+rVV10, with Löwdin's projections of the states", "program": "our DFT code", "known_error": "In our tests on 61 crystals, our DFT code and VASP agreed within 0.05 eV on a centre and 1 point on a share nine times in ten, but another choice of orbitals often changes a share by 10 to 60% of itself, and typically moves a centre by 0.1 eV, or by 0.3 for an early metal's d and 0.7 for a metal's p."}, "notes": ["Our DFT code projects the states on free atoms' orbitals, made orthogonal by Löwdin's method, and our own script averages over energy, so counts and shares are approximate.", "A shell's centre is the mean energy of the middle 80% of its filled states, over all its element's atoms, and its marks are the means around their 10% and 90% points. Its count includes its share of the bonds, so a formally empty shell has one too.", "Energies are from the valence-band top, and states are counted down to −17 eV. A shell may have gaps between its marks, so its centre is a mean and needn't be a level. Weight in a distant band can pull a mark far out, and the centre too.", "The shares of the highest filled and the lowest empty state are means over any states that are degenerate with them. Those within 0.3 eV can differ, since a flatter band nearby can outweigh that state.", "The rest of the states lies in shells that aren't named, such as most elements' outer s, or in no orbital, as between the atoms. Most metals' empty p shells aren't projected on, so their neighbours' counts and shares take in part of that weight.", "These states are calculated without spin–orbit coupling, which would split Sb 5p and Se 4p.", "The remaining notes are on the crystal's structure and ground state.", "Without spin–orbit coupling, a narrow gap in r²SCAN+rVV10 of a compound of Sb, Te, Hg or Tl can be too wide as well as too narrow."], "values": {"filled_shells": {"Sb 5s": {"electrons_per_atom": 2.0, "centre_eV": -8.43, "lower_mark_eV": -12.6, "upper_mark_eV": -1.0}, "Sb 5p": {"electrons_per_atom": 2.4, "centre_eV": null, "lower_mark_eV": null, "upper_mark_eV": -2.3}, "Se 4p": {"electrons_per_atom": 4.7, "centre_eV": -2.84, "lower_mark_eV": -5.7, "upper_mark_eV": -0.9}}, "shares_within_0.3_eV_of_the_valence_band_top_percent": {"Se 4p": 75, "Sb 5s": 18, "Sb 5p": 3, "the rest": 3}, "shares_within_0.3_eV_of_the_conduction_band_bottom_percent": {"Sb 5p": 62, "Se 4p": 12, "Sb 5s": 1, "the rest": 25}, "shares_of_the_highest_filled_state_percent": {"Se 4p": 76, "Sb 5s": 18, "Sb 5p": 4, "the rest": 2}, "shares_of_the_lowest_empty_state_percent": {"Sb 5p": 67, "Se 4p": 3, "the rest": 29}}, "structure": {"cell": {"a": 14.539, "b": 3.996, "c": 6.963, "beta": 116.18}, "sites": [["Mg", "2a", 0, 0, 0], ["Sb", "4i", 0.2712, 0, 0.2803], ["Se", "4i", 0.1158, 0, 0.4485], ["Se", "4i", 0.3811, 0, 0.0304]], "relaxed_in": "r²SCAN+rVV10", "starting_structure": "a calculated one from the Alexandria database"}, "ground_state": {"method": "r²SCAN+rVV10", "program": "our DFT code", "energy_above_hull_meV_per_atom": 75, "magnetic_order": "none"}, "notes_on_the_results": {"notes": ["Part of Sb 5p lies far down, among the s bands, which pull its lower mark down to −11.4 eV, and can pull its centre too, which comes out at −4.58 eV, so neither is given as a value.", "The remaining notes are on the crystal's structure and ground state.", "Another structure of this formula, one built by analogy with a form of CdSb₂Se₄, in space group C2/m too but with its atoms arranged differently, lies 65 meV per atom below the crystal."]}, "run_times": {"this_property": ["Our DFT code, r²SCAN+rVV10 single point with density of states (7 atoms, 320 k-points, 2,025-point k-mesh for the density of states): 32 s on 16 vCPUs (AMD EPYC)."]}}